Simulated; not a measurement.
{"formula": "VF3", "space_group": "P2_1/c", "property": "magnetic ground state among collinear orders", "method": {"name": "r²SCAN+U (U = 1 eV on V)", "program": "dft", "known_error": "On oxides and halides with a U in our tests, it told rightly whether a magnet has a net moment or is an antiferromagnet in 158 of 184, missed measured ordered moments by 0.3 μB on average, and gave an order to 10 of 11 that really have none. Its competing phases and elements may have used any of our builds. Put on one zero, their energies agreed within 0.13 meV per atom in nine of ten, but about one magnetic run in fifty ended in another state."}, "notes": ["The moments are spins alone, and a site's is that within a sphere whose radius is about 0.4 of its atom's shortest bond.", "A label such as V1 counts that element's sites, in the structure's order.", "In our tests on five chlorides and bromides, the gap in r²SCAN with a U was up to 1.5 eV too narrow. We have tested no fluoride, whose gap may be several eV too narrow.", "With a U, an order of the d orbitals can distort a crystal far more than it really does."], "caution": "Some of these results are doubtful; see the notes after them.", "values": {"magnetic_order": "ferromagnetic", "kind_of_order_is_decided_in_this_method": true, "net_moment_μB_per_formula_unit": 2.0, "magnetisation_T": 0.45, "site_moments_μB": {"V1": 1.54, "V2": 1.54}, "list_of_orders": [{"order": "parallel spins", "energy_meV_per_magnetic_atom": 0}, {"order": "spins opposed in 1/4 of the V1–V1 pairs at 3.71 Å, 1/4 of the V2–V2 pairs at 3.71 Å, none of the V1–V2 pairs at 3.72 Å and half of the V1–V1 pairs at 5.14 Å", "energy_meV_per_magnetic_atom": 2.7}, {"order": "spins opposed in none of the V1–V1 pairs at 3.71 Å, none of the V2–V2 pairs at 3.71 Å, half of the V1–V2 pairs at 3.72 Å and none of the V1–V1 pairs at 5.14 Å", "energy_meV_per_magnetic_atom": 3.5}, {"order": "spins opposed in all of the V1–V1 pairs at 3.71 Å, all of the V2–V2 pairs at 3.71 Å, all of the V1–V2 pairs at 3.72 Å and none of the V1–V1 pairs at 5.14 Å", "energy_meV_per_magnetic_atom": 18.9}]}, "structure": {"cell": {"a": 7.448, "b": 5.143, "c": 5.358, "beta": 90.32}, "sites": [["V", "2a", 0, 0, 0], ["V", "2b", 0.5, 0, 0], ["F", "4e", 0.049, 0.1859, 0.302], ["F", "4e", 0.2505, 0.5999, 0.4775], ["F", "4e", 0.4489, 0.1946, 0.311]], "relaxed_in": "r²SCAN+U (U = 1 eV on V)", "starting_structure": "a calculated one from the Materials Project"}, "ground_state": {"method": "r²SCAN+U", "program": "dft", "energy_above_hull_meV_per_atom": 0}, "notes_on_the_results": {"notes": ["By their coarse meshes of k-points, the list's energies can be several meV off.", "The crystal's structure is within 0.1 Å of space group Pnma.", "The crystal's relaxation began in space group Pnma with 16 atoms in the primitive cell, and didn't keep that symmetry.", "The pairs that F bridges at over 140° are V–F–V at 3.72 Å (145 to 148°).", "This is the lowest state found from 23 collinear starts. The list's distances and energies, per V, are from rougher runs with fewer k-points, on the structure relaxed from parallel spins. With the two compared states relaxed and with the full k-points, the best other state of short period (spins opposed in half of the V1–V1 pairs at 3.71 Å, half of V2–V2 at 3.71 Å, none of V1–V2 at 3.72 Å and all of V1–V1 at 5.14 Å) lies 4.7 meV per V higher. An order that turns over less often, as with two layers up and two down, or unevenly, as with one spin in four, lies closer to parallel spins, at +2.5 meV per V with the full k-points, but isn't counted as the best other state. At least one more order whose period is longer than the shortest in its direction lies closer too, and isn't counted either. The list leaves out further states, from +5.1 up.", "The electrons with a U may settle in several states, and this is the lowest that a search found in this cell. The orbitals with a U have less symmetry than the starting structure, and the atoms were free to follow."]}}